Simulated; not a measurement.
{"formula": "LaGaSe2", "space_group": "Cm", "property": "lattice thermal conductivity", "of": {"temperature_K": 600}, "method": {"name": "the phonons' Boltzmann equation with three-phonon, four-phonon and isotope scattering, and wave-like tunnelling between branches, on forces from r²SCAN+rVV10", "program": "The DFT code, phono3py 4.13 and FourPhonon 1.3, with our own scripts for the force constants", "known_error": "In our test of r²SCAN near 300 K on 7 crystals with such strongly damped phonons, it was typically a factor of 1.4 from the measured value, and mostly too low."}, "notes": ["The crystal is taken as perfectly ordered, and any mixing of its elements on one kind of site, as in a solid solution, would usually lower the conductivity, and greatly if their masses differ widely.", "The conductivity is a mean over directions, for the perfect lattice as it is at 0 K, whether or not that survives to this temperature.", "The force constants were fitted to the forces in 178 randomly displaced supercells, with Born charges found by perturbation theory with r²SCAN.", "The strongest bonds set the cubic forces' share, which says little of a loosely held atom.", "The carriers' medians are weighted by the heat that each mode carries, and that of the free path needn't be the product of the other two. These medians follow whichever modes still carry the heat, so more scattering can raise them.", "Branches are counted from the lowest at each wavevector.", "The phonons' mesh has 1,386 wavevectors, and a listed mode's share of the heat is that of all its equivalent wavevectors together. The modes nearest Γ also stand for the longer waves that the mesh misses, so their shares, and those of the lowest frequencies, depend on the mesh.", "Tunnelling between branches is in the conductivity, and is left out of the shares of the heat and of the medians.", "An element's sites are numbered in the order in which the structure lists them.", "Wavevectors q are in the reciprocal axes of the conventional cell."], "caution": "Some of these results are doubtful; see the notes after them.", "structure": {"cell": {"a": 8.378, "b": 8.583, "c": 5.889, "beta": 110.98}, "sites": [["La", "4b", 0, 0.2485, 0], ["Ga", "2a", 0.0628, 0, 0.4199], ["Ga", "2a", 0.6527, 0, 0.413], ["Se", "2a", 0.2163, 0, 0.8639], ["Se", "2a", 0.7129, 0, 0.8549], ["Se", "4b", 0.3564, 0.2606, 0.4234]], "relaxed_in": "r²SCAN+rVV10", "starting_structure": "a calculated one from the Alexandria database"}, "values": {"conductivity_W_per_m_K": 1.3, "conductivity_by_axis_W_per_m_K": {"a": 1.1, "b": 1.3, "c": 1.3}, "principal_conductivities_W_per_m_K": [1.1, 1.3, 1.3], "isotopically_pure_conductivity_W_per_m_K": 1.3, "conductivity_in_100_nm_grains_W_per_m_K": 1.0, "conductivity_by_axis_within_one_100_nm_grain_W_per_m_K": {"a": 0.93, "b": 1.1, "c": 1.0}, "frequency_below_which_heat_is_carried_in_100_nm_grains_cm-1": {"50%": 49, "90%": 110}, "percent_of_heat_by_the_lowest_three_branches_in_100_nm_grains": 72, "lattice_thermal_diffusivity_mm2_per_s": 0.76, "isochoric_heat_capacity_MJ_per_m3_K": 1.66, "heat_carriers": {"median_free_path_nm": 15, "median_speed_km_per_s": 2.2, "median_lifetime_ps": 6.4, "percent_of_heat_capacity_that_carries_half_the_heat": 0.7}, "frequency_below_which_heat_is_carried_cm-1": {"50%": 41, "90%": 103}, "percent_of_heat_by_frequency_cm-1": {"0 to 20": 17, "20 to 40": 33, "40 to 60": 22, "60 to 80": 9, "80 to 100": 8, "100 to 120": 7, "over 120": 5}, "percent_of_heat_by_branch": {"1": 23, "2": 28, "3": 27, "4": 3, "5": 3, "6": 2, "7 to 24": 14}, "modes_that_carry_the_most_heat": [{"branch": 3, "at": "q = (0, 1/7, 0)", "equivalent_wavevectors": 2, "frequency_cm-1": 22, "speed_km_per_s": 3.9, "lifetime_ps": 37, "percent_of_heat": 3.2}, {"branch": 3, "at": "q = (1/9, 0, 0)", "equivalent_wavevectors": 2, "frequency_cm-1": 19, "speed_km_per_s": 4.0, "lifetime_ps": 34, "percent_of_heat": 2.4}, {"branch": 3, "at": "q = (0, 1/7, 1/11)", "equivalent_wavevectors": 4, "frequency_cm-1": 34, "speed_km_per_s": 4.3, "lifetime_ps": 15, "percent_of_heat": 2.4}, {"branch": 3, "at": "q = (0, 0, 1/11)", "equivalent_wavevectors": 2, "frequency_cm-1": 26, "speed_km_per_s": 4.7, "lifetime_ps": 20, "percent_of_heat": 2.2}, {"branch": 1, "at": "q = (1/9, 1/7, 0)", "equivalent_wavevectors": 4, "frequency_cm-1": 16, "speed_km_per_s": 2.2, "lifetime_ps": 43, "percent_of_heat": 1.8}, {"branch": 1, "at": "q = (0, 1/7, 0)", "equivalent_wavevectors": 2, "frequency_cm-1": 14, "speed_km_per_s": 2.5, "lifetime_ps": 49, "percent_of_heat": 1.8}, {"branch": 3, "at": "q = (1/9, 0, −1/11)", "equivalent_wavevectors": 2, "frequency_cm-1": 25, "speed_km_per_s": 4.3, "lifetime_ps": 18, "percent_of_heat": 1.6}, {"branch": 2, "at": "q = (0, 0, 1/11)", "equivalent_wavevectors": 2, "frequency_cm-1": 13, "speed_km_per_s": 2.4, "lifetime_ps": 54, "percent_of_heat": 1.6}], "heat_capacity_weighted_anharmonic_linewidth_percent_of_frequency": 4.0, "cubic_forces_at_classical_thermal_displacements_percent_of_harmonic": 27, "four_phonon_percent_of_heat_carrying_phonons_scattering": 10, "tunnelling_percent_of_conductivity": 14}, "ground_state": {"method": "r²SCAN+rVV10", "program": "dft", "energy_above_hull_meV_per_atom": 31, "magnetic_order": "none"}, "notes_on_the_results": {"notes": ["The direction of the lowest principal value lies 8° from a.", "The conductivity would be 11% higher without four-phonon scattering, and unchanged in the relaxation-time approximation.", "Our own correction for the longest sound waves, which phono3py's mesh samples poorly, gives 11% of the conductivity.", "The grains' walls are taken to scatter every phonon. The conductivity in grains includes 0.18 W/(m K) of tunnelling, which was calculated again with the walls' scattering added to the modes' widths. The values by axis within one grain include tunnelling.", "Tunnelling isn't calculated again for the mean values without four-phonon scattering and with one isotope of each element, but is held at 0.18 W/(m K).", "By the fitted force constants, the lowest optical mode at Γ is 63 cm⁻¹, moving the atoms mostly along a, with 69% of its kinetic energy on Ga (35% on Ga1 and 34% on Ga2), 20% on La and 11% on Se; and the lowest mode of the waves that double the cell, at q = (1/2, 1/2, 0), is 48 cm⁻¹, with 51% of its kinetic energy on Ga (26% on Ga1 and 25% on Ga2), 32% on Se (20% on Se3) and 18% on La. A mode can be low because its atoms are heavy, so these shares needn't show which atom is held most loosely.", "At 600 K its phonons are strongly damped. Heat then also shifts their frequencies, which is left out, and can change the value by a third or more.", "A separate calculation of its harmonic spectrum, by frozen waves, found no imaginary mode at its own wavevectors.", "The remaining notes are on the crystal's structure and ground state.", "At its size, the gap in r²SCAN+rVV10 is typically 20 to 40% too narrow, by our tests, and can be under half the real one."]}, "run_times": {"this_property": ["Drawing of randomly displaced supercells: 1 s on 4 vCPUs (Intel Xeon).", "r²SCAN+rVV10 single point, 142 runs: from 6 s (32 atoms, 2×2×2 k-mesh) to 49 s (40 atoms, 12 k-points) on 16 vCPUs, summing to 34 min.", "r²SCAN+rVV10 single point, 40 runs: from 18 s (24 atoms, 2×2×2 k-mesh) to 40 s (24 atoms, 12 k-points) on 4 vCPUs (Intel Xeon), summing to 21 min.", "r²SCAN DFPT permittivity and Born charges with their ground state (8 atoms, 120 k-points, further k-points of its own for the field's response): 62 s on 16 vCPUs (AMD EPYC).", "phono3py and FourPhonon, phonon Boltzmann transport with three-phonon scattering and randomly sampled four-phonon processes, after a fit of force constants to given forces (8 atoms, 1,386 three-phonon q-points): 7.0 min on 16 vCPUs (AMD EPYC).", "Together these used 13 vCPU-hours."]}}